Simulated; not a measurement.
{"step": "CH3CH* + O* → CH3C* + OH*", "face": "Mo(321)", "about": "Part of a network of reactions for the thermal atomic layer deposition of Mo on itself. The slab was cut from the crystal at rev-vdW-DF2's lattice (a = 3.149 Å), and is 8.2 Å thick, with its lowest 45% of atoms held. It has narrow (110) terraces, between close-packed steps. In rev-vdW-DF2's tests of this slab with Cl, CO and an adatom, a finer k-mesh than the energies' moved an energy of adsorption by up to 0.02 eV (0.9%), a wider cell (where the site was the same) by 0.010 eV (0.5%), and more held layers by 0.007 eV (0.4%), where the percentages are of those energies' mean size.", "method": "Plane-wave PAW DFT in our DFT code. rev-vdW-DF2 made the structures and vibrations, from starts that learned potentials proposed, and r²SCAN+rVV10, optB88-vdW and RPBE are single points on those structures. optB88-vdW is close kin to rev-vdW-DF2, so their agreement shows little, and RPBE has no dispersion, so it binds large fragments too weakly. A star marks what is adsorbed. Each fragment is alone in its cell on a clean face, where a film that grows is crowded and rough. Energies are electronic, with no zero-point energy unless they say so. The slab is Mo66, with its lowest 30 atoms held, in a cell of 1.11 nm² by 25 Å, with a dipole correction. Its k-mesh is 2×2 shifted for structures and 3×3 for energies, which are extrapolated from a Gaussian smearing of 0.2 eV. Each energy had a search for lower electronic states. rev-vdW-DF2's also tested for a magnet, and the other methods have spin only where it found one. Wavenumbers are with the slab held still, so by the reduced mass the stretch of a bond to one of its atoms is too low, by up to about half where that atom is much the lighter. Reactants and products are each at their lowest found, and apart, from runs that aren't among those timed here. Atoms count as bonded within 1.22 times the sum of their covalent radii plus 0.1 Å, and hollows of different stacking aren't told apart.", "search": "The learned potential PET-MAD began 18 scans and 40 guesses with the bonds half made, and refined the lowest, which it also tried at 24 other places. Another learned potential climbed from 32 copies of the lowest tops. DFT tried 3 of the lowest paths, and a lower one may exist. Moves between sites and conformers are taken to be faster than the step. One calculator jumped between all these structures, which is the likely cause of any warning on its trajectory's energy.", "known_errors": ["Against 15 barriers of small molecules on Ru, Rh, Ir and NiAl, derived from measurements (three are those of functionals that match molecular beams, one of them RPBE), the mean absolute error was 0.41 eV (46% of the mean size) in rev-vdW-DF2, 0.50 (55%) in r²SCAN+rVV10, 0.35 (39%) in optB88-vdW and 0.16 (18%) in RPBE. On average rev-vdW-DF2 put the 7 from the gas 0.56 eV (77%) too low, the 5 splittings on the surface 0.29 eV (31%) too low and the 3 recombinations 0.28 eV (22%) too high. In rev-vdW-DF2, 29 differences between them of over 0.2 eV (0.87 on average) were 58% off, and 86% had the right sign. So rev-vdW-DF2 missed our pass mark (0.2 eV and 25%, with differences under 50% off and 85% right in sign). RPBE met it. Trends between faces are barely tested. No measured case had a halogen, a precursor or a large ligand, or was on Mo or a silicide.", "A random 162 steps were searched again on PET-MAD alone, about three times as hard and from another seed. In rev-vdW-DF2 its top was over 0.1 eV lower (about 14% of a typical barrier) in 24, and that much higher in 11. Only 10 of the lower ones were converged saddles that lead to the products, and those were at most 0.5 eV lower.", "As a test of the program alone, VASP made r²SCAN+rVV10 single points on the same structures for 1099 steps of smaller fragments without spin. Its barriers differed from our DFT code's by a mean 0.004 eV (0.6% of their mean size), and by at most 0.03."], "outcome": "The top is a saddle that was converged on DFT's forces, with a negative curvature along its mode. DFT relaxations from its two sides gave the structures before and after it. Those could stop at 0.05 eV/Å, so either may be a shelf and no true minimum.", "top_above_the_reactants_eV": {"rev-vdW-DF2": 0.98, "r²SCAN+rVV10": 1.1, "optB88-vdW": 1.02, "RPBE": 1.08, "range": "0.12 eV, 11% of their mean size (0.12 eV without RPBE)"}, "reaction_energy_eV": {"rev-vdW-DF2": -0.01, "r²SCAN+rVV10": 0.02, "optB88-vdW": 0.0, "RPBE": -0.03, "range": "0.05 eV, of values near zero (0.03 eV without RPBE)", "signs": "too near zero to tell"}, "rates": {"about": "By transition-state theory, at kT/h over the highest in free energy of the top and the two sides, with no tunnelling, diffusion or count of equivalent paths. Where two fragments meet, a constant is per site, and is to be multiplied by both coverages. The adsorbate's atoms vibrate harmonically on a rigid slab, with imaginary modes and those under 50 cm⁻¹ raised to that, which understates the entropy of what is loosely bound.", "°C": [200, 300, 400], "forward": {"rev-vdW-DF2_zero_point_change_to_the_top_eV": -0.13, "rev-vdW-DF2_prefactor_over_the_top_at_300_°C_per_s": "4.7e+12", "log10_rate_constant_per_s": {"rev-vdW-DF2": [3.6, 5.2, 6.3], "r²SCAN+rVV10": [2.3, 4.1, 5.4], "optB88-vdW": [3.1, 4.8, 6.0], "RPBE": [2.4, 4.3, 5.5], "range": [1.3, 1.1, 0.9], "range_without_RPBE": [1.3, 1.1, 0.9]}}, "backward": {"rev-vdW-DF2_zero_point_change_to_the_top_eV": -0.14, "rev-vdW-DF2_prefactor_over_the_top_at_300_°C_per_s": "2.4e+12", "log10_rate_constant_per_s": {"rev-vdW-DF2": [3.4, 5.0, 6.1], "r²SCAN+rVV10": [2.4, 4.1, 5.4], "optB88-vdW": [3.1, 4.7, 5.8], "RPBE": [2.0, 3.8, 5.1], "range": [1.4, 1.2, 1.0], "range_without_RPBE": [1.0, 0.9, 0.7]}}}, "in_rev-vdW-DF2": {"apart": {"CH3CH*": "C to 3 Mo; H to 1 Mo (×2); C to 1 Mo", "O*": "O to 3 Mo", "CH3C*": "C to 4 Mo; C to 1 Mo; H to 1 Mo", "OH*": "O to 2 Mo"}, "along_the_path": {"before": {"eV_against_the_top_on_the_structures_mesh": -0.88, "parting_C1–H2_Å": 1.14, "forming_H2–O7_Å": 3.08, "bonded": "C to 3 Mo; H to 1 Mo (×2); C to 1 Mo; O to 2 Mo"}, "top": {"eV_against_the_top_on_the_structures_mesh": 0.0, "parting_C1–H2_Å": 1.42, "forming_H2–O7_Å": 1.24, "bonded": "C to 3 Mo; C to 1 Mo; H to 1 Mo; O to 2 Mo"}, "after": {"eV_against_the_top_on_the_structures_mesh": -0.53, "parting_C1–H2_Å": 3.08, "forming_H2–O7_Å": 0.97, "bonded": "C to 3 Mo; C to 1 Mo; H to 1 Mo; O to 2 Mo"}}, "at_the_top": {"bonds_to_the_slab_Å": {"C1–Mo(s)": [2.14, 2.17, 2.21], "C3–Mo(s)": [2.46], "H5–Mo(s)": [2.02], "O7–Mo(s)": [2.03, 2.04]}, "own_bonds_Å": {"C1–C3": 1.51, "C3–H4": 1.1, "C3–H5": 1.18, "C3–H6": 1.1, "H2–O7": 1.24}, "bader_charge_e": -1.63, "bader_charges_e": {"C1": -0.93, "H2": 0.42, "C3": -0.04, "H4": 0.04, "H5": -0.07, "H6": 0.04, "O7": -1.09}, "work_function_eV": {"clean": 4.45, "with_it": 4.38}, "d_band_centre_of_the_bonded_atoms_when_clean_eV": -0.19, "largest_move_of_a_slab_atom_Å": 0.11, "wavenumbers_cm-1": "1461i 154 215 271 300 325 337 390 546 608 909 954 989 1059 1199 1254 1383 1503 2115 2919 2984", "structure_Å": "C1 0.00 0.00 0.43; H2 -0.74 -1.10 0.95; C3 -0.33 0.91 1.59; H4 0.44 0.91 2.37; H5 -0.38 2.06 1.31; H6 -1.32 0.73 2.02; O7 -1.55 -1.93 1.37; Mo(s) -1.04 -0.61 -1.42; Mo(s) -0.07 1.83 -0.68; Mo(s) 1.89 -0.08 -0.64; Mo(s) -3.08 -1.46 0.10; Mo(s) -1.01 -3.37 0.05"}}, "run_times": ["a search for a fragment's poses with the learned potential PET-MAD (72 atoms): 114 s on 16 vCPUs (AMD EPYC).", "a search for a step's saddles with the learned potential PET-MAD (73 atoms): 1,071 s on 16 vCPUs (Intel Xeon).", "rev-vdW-DF2 search for a saddle and its ends in our DFT code, with the learned potential PET-MAD choosing the steps (73 atoms): 899 s on 16 vCPUs (AMD EPYC).", "rev-vdW-DF2 relaxation of a slab in our DFT code (66 atoms): 29 s on 16 vCPUs (AMD EPYC).", "rev-vdW-DF2 single point on a slab in our DFT code, with a search for lower electronic states, 3 runs (66 to 73 atoms): 16 to 650 s each on 16 vCPUs (AMD EPYC).", "r²SCAN+rVV10 single point on a slab in our DFT code, with a search for lower electronic states, 2 runs (66 to 73 atoms): 117 to 598 s each on 16 vCPUs (AMD EPYC, Intel Xeon).", "optB88-vdW single point on a slab in our DFT code, with a search for lower electronic states, 2 runs (66 to 73 atoms): 36 to 55 s each on 16 vCPUs (AMD EPYC).", "RPBE single point on a slab in our DFT code, with a search for lower electronic states, 2 runs (66 to 73 atoms): 34 to 47 s each on 16 vCPUs (AMD EPYC).", "searches for saddles and their ends with a learned potential, and not DFT (73 atoms): 22 s on one shared H100.", "rev-vdW-DF2 force constants of an adsorbate by finite differences in our DFT code, 2 runs (73 atoms): 244 to 398 s each on 16 vCPUs (AMD EPYC, Intel Xeon)."]}